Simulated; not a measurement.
{"subject": "Diffusion of Ti along the Σ13 (510)[001] symmetric tilt boundary of W (bcc)", "series": ["Solutes and the host's own atoms diffusing along the Σ13 (510)[001] symmetric tilt boundary of W (bcc), in which the moving element changes", "Diffusion of Ti along grain boundaries of W (bcc), in which the boundary changes", "Diffusion of Ti along the Σ13 (510)[001] symmetric tilt boundary of metals, in which the host changes"], "method": "Plane-wave PAW r²SCAN, at a cutoff of 360 eV, with no spin–orbit coupling, zero-point energy, tunnelling or entropy. The periodic cell has 126 sites and one defect, 9.4 Å from its images. Its size is fixed, as are the atoms at its second boundary, 13.3 Å away. The perfect crystal's cell has 128 sites, and meshes that are about as dense. A learned potential proposed the defect's forms and the hops between them, some of several atoms at once, within about 4.5 Å of the boundary. An optimiser of ours then relaxed on r²SCAN's forces the forms that might be lowest, and the forms and saddles of the lowest routes, aiming at 0.03 eV/Å, on 6 k-points and with a Gaussian smearing of 0.25 eV. Those runs had no spin. It passed by those of the host's hops that the potential, corrected by the case's DFT results, put about 0.3 eV or more under their route's top. Hops in which atoms pass from site to site in a ring round the cell were left out. Each relaxed hop was traced from end to end, in steps that move no atom by more than about 1 Å, so a short one may have no points but its ends and its top. No frequencies were calculated. Each energy is a single point on 30 k-points, with a search for lower electronic states, extrapolated from a smearing of 0.15 eV. There the program solves a few k-points and interpolates to the rest, and the search's trials take a coarser mesh. The other methods are such single points on r²SCAN's deciding structures, on 30 k-points, scaled to their own volume of W: PBEsol (330 eV, lengths × 0.9952) and RPBE (330 eV, lengths × 1.0091). Lengths, charges and moments are r²SCAN's. A route is a chain of hops that carries Ti on without end, at least partly along the named direction, and its migration barrier is its highest point over that defect's lowest form. A guest and its vacancy or extra atom travel together, within about half the cell's width, so routes on which they part are left out. Each activation energy counts from the lowest state in its own cell, so where the boundary binds the mover it can have a higher one than the crystal and still carry more. An activation energy adds the cost of forming that defect from the lowest state of Ti in the same cell, with the host's atoms taken from or given to the perfect crystal.", "known_errors": "In random cases without a gap, a second search, twice as hard and on another potential, changed the easiest direction's value by 0.03 eV on average (2% of the mean value), and by over 0.1 eV in 4 of 32, and the other direction's by 0.02 eV on average (1% of the mean value), and by over 0.1 eV in 3 of 32. In tests, mostly of metals' grain boundaries, a new search in a cell of about twice the area changed the easiest direction's value by 0.15 eV on average (8% of the mean value), and by over 0.1 eV in 7 of 12, and the other direction's by 0.13 eV on average (6% of the mean value), and by over 0.1 eV in 3 of 11. One ordered boundary or interface at 0 K isn't a real one, which is more disordered and has many routes.", "lab_check": "This sort missed its lab check, of activation energies in metals. Differences between guests in one metal were off by 0.41 eV, or 148% of their measured size. Differences between metals' self-diffusion were off by 0.50 eV, or 54% of their measured size. Most guests' measurements are of the triple product, which includes segregation, and were compared with the route's top over the guest in the perfect crystal. The median of three of our higher-energy boundaries stood for a polycrystal. Each was taken in its easiest direction, though a real polycrystal needs the harder ones too.", "clean_boundary": {"method": "r²SCAN", "crystal": "bcc", "sigma": 13, "disorientation_deg": 22.62, "energy_J_m2": 2.472, "excess_volume_A": 0.27, "work_of_separation_J_m2": 5.96, "roomiest_hole_radius_A": 2.35, "roomiest_hole_radius_in_the_bulk_A": 1.77, "repeat_in_coincidence_cells": 1, "found_by": "A search of 2,259 trials on interatomic potentials, ranked by the learned PET-MAD, varied the grains' slide, the boundary's number of atoms and its repeat, at the crystal's composition. r²SCAN relaxed the lowest candidates, and this is the lowest of those that ended soundly, or the simplest that ties with it."}, "in_the_perfect_crystal": [{"defect": "Ti on a site", "searched": {"PET-MAD": {"starts": 5, "forms": 1}, "r²SCAN": {"forms": 1}}, "forms": [{"form": "A", "Ti": {"neighbours_A": {"W": [2.75, 2.75, 2.75, 2.75, 2.75, 2.75, 2.75, 2.75, 3.16, 3.16, 3.16, 3.16, 3.16, 3.16]}, "next_atom_beyond_those_A": 4.48, "Voronoi_volume_A3": 16.0, "from_the_nearest_W_site_A": 0.0, "Bader_charge_e": 1.28}, "over_the_lowest_form_eV": {"r²SCAN": 0.0}}], "lowest_form_over_the_lowest_state_of_Ti_here_eV": {"r²SCAN": 0.0, "PBEsol": 0.0, "RPBE": 0.0}}, {"defect": "Ti in place of W, with one W vacancy", "searched": {"PET-MAD": {"starts": 25, "forms": 5, "paths": 15}, "r²SCAN": {"forms": 4, "paths": 2, "further_tops_looked_at": 1}}, "forms": [{"form": "A", "Ti": {"neighbours_A": {"W": [2.75, 2.75, 2.75, 2.75, 2.75, 2.75, 2.76, 2.77, 3.16, 3.16, 3.16, 3.16, 3.16, 3.17]}, "next_atom_beyond_those_A": 4.48, "Voronoi_volume_A3": 16.0, "from_the_nearest_W_site_A": 0.0, "Bader_charge_e": 1.28}, "emptiest_W_site_before_it_was_emptied": {"neighbours_A": {"W": [2.74, 2.74, 2.74, 2.74, 2.74, 2.74, 2.74, 2.74, 3.17, 3.17, 3.17, 3.17, 3.17, 3.17]}, "next_atom_beyond_those_A": 4.48, "Voronoi_volume_A3": 15.9}, "nearest_atom_to_that_site_now_A": 2.71, "Ti_to_that_A": 5.25, "over_the_lowest_form_eV": {"r²SCAN": 0.0}}, {"form": "B", "Ti": {"neighbours_A": {"W": [2.75, 2.75, 2.75, 2.75, 2.76, 2.76, 2.76, 2.76, 3.15, 3.15, 3.15, 3.15, 3.16, 3.17]}, "next_atom_beyond_those_A": 4.47, "Voronoi_volume_A3": 16.0, "from_the_nearest_W_site_A": 0.01, "Bader_charge_e": 1.28}, "emptiest_W_site_before_it_was_emptied": {"neighbours_A": {"W": [2.74, 2.74, 2.74, 2.74, 2.74, 2.74, 2.74, 2.74, 3.17, 3.17, 3.17, 3.17, 3.17, 3.17]}, "next_atom_beyond_those_A": 4.48, "Voronoi_volume_A3": 15.9}, "nearest_atom_to_that_site_now_A": 2.71, "Ti_to_that_A": 4.47, "over_the_lowest_form_eV": {"r²SCAN": 0.03}}, {"form": "C", "Ti": {"neighbours_A": {"W": [2.75, 2.75, 2.75, 2.75, 2.75, 2.75, 2.75, 2.79, 3.16, 3.16, 3.16, 3.16, 3.16, 3.16]}, "next_atom_beyond_those_A": 4.48, "Voronoi_volume_A3": 16.0, "from_the_nearest_W_site_A": 0.0, "Bader_charge_e": 1.27}, "emptiest_W_site_before_it_was_emptied": {"neighbours_A": {"W": [2.74, 2.74, 2.74, 2.74, 2.74, 2.74, 2.74, 2.74, 3.17, 3.17, 3.17, 3.17, 3.17, 3.17]}, "next_atom_beyond_those_A": 4.48, "Voronoi_volume_A3": 15.9}, "nearest_atom_to_that_site_now_A": 2.7, "Ti_to_that_A": 5.49, "over_the_lowest_form_eV": {"r²SCAN": 0.1}}, {"form": "D", "Ti": {"neighbours_A": {"W": [2.73, 2.73, 2.73, 2.77, 2.77, 2.78, 2.84, 3.09, 3.09, 3.09, 3.21, 3.21, 3.21]}, "next_atom_beyond_those_A": 4.37, "Voronoi_volume_A3": 17.8, "from_the_nearest_W_site_A": 0.1, "Bader_charge_e": 1.3}, "emptiest_W_site_before_it_was_emptied": {"neighbours_A": {"W": [2.74, 2.74, 2.74, 2.74, 2.74, 2.74, 2.74, 2.74, 3.17, 3.17, 3.17, 3.17, 3.17, 3.17]}, "next_atom_beyond_those_A": 4.48, "Voronoi_volume_A3": 15.9}, "nearest_atom_to_that_site_now_A": 2.64, "Ti_to_that_A": 2.64, "over_the_lowest_form_eV": {"r²SCAN": 0.11}}], "lowest_form_over_the_lowest_state_of_Ti_here_eV": {"r²SCAN": 3.6, "PBEsol": 3.44, "RPBE": 3.23}, "main_hops": [{"hop": 1, "between_forms": ["D", "D"], "atoms_that_move_A": [["Ti", 2.54]], "Ti_at_the_top": {"neighbours_A": {"W": [2.69, 2.69, 2.69, 2.69, 2.69, 2.69]}, "next_atom_beyond_those_A": 3.4, "Voronoi_volume_A3": 19.8, "Bader_charge_e": 1.25}, "top_over_its_two_ends_eV": {"r²SCAN": [1.26, 1.26]}, "top_over_the_lowest_form_eV": {"r²SCAN": 1.38}}, {"hop": 2, "between_forms": ["D", "B"], "atoms_that_move_A": [["W", 2.67]], "W_at_the_top": {"neighbours_A": {"W": [2.67, 2.67, 2.67, 2.69, 2.7, 2.7]}, "next_atom_beyond_those_A": 3.26, "Voronoi_volume_A3": 19.5, "Bader_charge_e": 0.07}, "top_over_its_two_ends_eV": {"r²SCAN": [1.85, 1.94]}, "top_over_the_lowest_form_eV": {"r²SCAN": 1.97}}], "lowest_route_in_any_direction": {"hops_in_a_repeat": 7, "repeat_A": 2.74, "highest_hop": 2, "migration_barrier_eV": {"r²SCAN": 1.97, "PBEsol": 1.85, "RPBE": 1.75}}}, {"defect": "Ti as an interstitial, or on a site beside an interstitial W atom", "not_calculated": "The learned potential put this defect's forms, and any routes that it found, over 1 eV above another's."}], "at_the_boundary": [{"defect": "Ti on a site", "searched": {"PET-MAD": {"starts": 24, "forms": 8}, "r²SCAN": {"forms": 1}}, "forms": [{"form": "A", "Ti": {"height_A": 0.0, "neighbours_A": {"W": [2.98, 2.98, 2.98, 2.98, 3.0, 3.0, 3.0, 3.0, 3.15, 3.15, 3.23, 3.23, 3.27, 3.58, 3.59]}, "next_atom_beyond_those_A": 4.51, "Voronoi_volume_A3": 20.0, "from_the_nearest_W_site_A": 0.08, "Bader_charge_e": 1.35}, "over_the_lowest_form_eV": {"r²SCAN": 0.0}}], "lowest_form_over_the_lowest_state_of_Ti_here_eV": {"r²SCAN": 0.0, "PBEsol": 0.0, "RPBE": 0.0}}, {"defect": "Ti in place of W, with one W vacancy", "searched": {"PET-MAD": {"starts": 166, "forms": 149, "paths": 344}, "r²SCAN": {"forms": 20, "paths": 14, "further_tops_looked_at": 10}}, "forms": [{"form": "A", "Ti": {"height_A": 0.8, "neighbours_A": {"W": [2.71, 2.71, 2.72, 2.72]}, "next_atom_beyond_those_A": 3.02, "Voronoi_volume_A3": 20.6, "from_the_nearest_W_site_A": 0.52, "Bader_charge_e": 1.23}, "emptiest_W_site_before_it_was_emptied": {"height_A": 1.28, "neighbours_A": {"W": [2.57, 2.64, 2.64, 2.69, 2.69, 2.74, 2.74, 2.99, 3.17, 3.17, 3.24, 3.3]}, "next_atom_beyond_those_A": 4.08, "Voronoi_volume_A3": 16.4}, "nearest_atom_to_that_site_now_A": 2.09, "Ti_to_that_A": 2.09, "over_the_lowest_form_eV": {"r²SCAN": 0.0}}, {"form": "B", "Ti": {"height_A": 0.0, "neighbours_A": {"W": [2.94, 2.95, 2.96, 2.97, 2.98, 2.98, 2.99, 2.99, 3.15, 3.16, 3.21, 3.27, 3.29, 3.52, 3.56]}, "next_atom_beyond_those_A": 4.34, "Voronoi_volume_A3": 19.7, "from_the_nearest_W_site_A": 0.05, "Bader_charge_e": 1.35}, "emptiest_W_site_before_it_was_emptied": {"height_A": 1.28, "neighbours_A": {"W": [2.57, 2.64, 2.64, 2.69, 2.69, 2.74, 2.74, 2.99, 3.17, 3.17, 3.24, 3.3]}, "next_atom_beyond_those_A": 4.08, "Voronoi_volume_A3": 16.4}, "nearest_atom_to_that_site_now_A": 2.23, "Ti_to_that_A": 4.54, "over_the_lowest_form_eV": {"r²SCAN": 0.05}}, {"form": "C", "Ti": {"height_A": 1.98, "neighbours_A": {"W": [2.61, 2.82, 2.86, 2.94, 2.96, 2.97, 2.99, 3.01, 3.14, 3.21, 3.28]}, "next_atom_beyond_those_A": 3.44, "Voronoi_volume_A3": 19.8, "from_the_nearest_W_site_A": 0.34, "Bader_charge_e": 1.29}, "emptiest_W_site_before_it_was_emptied": {"height_A": 1.28, "neighbours_A": {"W": [2.57, 2.64, 2.64, 2.69, 2.69, 2.74, 2.74, 2.99, 3.17, 3.17, 3.24, 3.3]}, "next_atom_beyond_those_A": 4.08, "Voronoi_volume_A3": 16.4}, "nearest_atom_to_that_site_now_A": 2.27, "Ti_to_that_A": 2.37, "over_the_lowest_form_eV": {"r²SCAN": 0.22}}, {"form": "D", "Ti": {"height_A": 1.15, "neighbours_A": {"W": [2.56, 2.63, 2.66, 2.73, 2.74, 2.77, 2.78, 3.01, 3.16, 3.18, 3.2, 3.25, 3.3]}, "next_atom_beyond_those_A": 4.06, "Voronoi_volume_A3": 16.5, "from_the_nearest_W_site_A": 0.19, "Bader_charge_e": 1.21}, "emptiest_W_site_before_it_was_emptied": {"height_A": 1.28, "neighbours_A": {"W": [2.57, 2.64, 2.64, 2.69, 2.69, 2.74, 2.74, 2.99, 3.17, 3.17, 3.24, 3.3]}, "next_atom_beyond_those_A": 4.08, "Voronoi_volume_A3": 16.4}, "nearest_atom_to_that_site_now_A": 1.98, "Ti_to_that_A": 3.96, "host_atoms_well_off_their_sites": 1, "over_the_lowest_form_eV": {"r²SCAN": 0.97}}, {"form": "E", "Ti": {"height_A": 1.37, "neighbours_A": {"W": [2.56, 2.57, 2.6, 2.62, 2.62, 2.75, 2.79, 2.85, 3.04]}, "next_atom_beyond_those_A": 3.23, "Voronoi_volume_A3": 15.8, "from_the_nearest_W_site_A": 0.23, "Bader_charge_e": 1.05}, "emptiest_W_site_before_it_was_emptied": {"height_A": 1.28, "neighbours_A": {"W": [2.57, 2.64, 2.64, 2.69, 2.69, 2.74, 2.74, 2.99, 3.17, 3.17, 3.24, 3.3]}, "next_atom_beyond_those_A": 4.08, "Voronoi_volume_A3": 16.4}, "nearest_atom_to_that_site_now_A": 1.9, "Ti_to_that_A": 3.38, "host_atoms_well_off_their_sites": 1, "over_the_lowest_form_eV": {"r²SCAN": 1.0}}, {"form": "F", "Ti": {"height_A": 0.01, "neighbours_A": {"W": [2.92, 2.95, 2.97, 2.99, 2.99, 3.02, 3.02, 3.11, 3.19, 3.21, 3.24, 3.25, 3.56, 3.58]}, "next_atom_beyond_those_A": 4.45, "Voronoi_volume_A3": 21.1, "from_the_nearest_W_site_A": 0.09, "Bader_charge_e": 1.34}, "emptiest_W_site_before_it_was_emptied": {"height_A": 1.63, "neighbours_A": {"W": [2.66, 2.66, 2.73, 2.73, 2.83, 2.83, 2.91, 2.91, 3.05, 3.17, 3.17, 3.24, 3.24, 3.25]}, "next_atom_beyond_those_A": 4.34, "Voronoi_volume_A3": 16.5}, "nearest_atom_to_that_site_now_A": 2.56, "Ti_to_that_A": 2.94, "over_the_lowest_form_eV": {"r²SCAN": 1.99}}, {"form": "G", "Ti": {"height_A": 1.62, "neighbours_A": {"W": [2.68, 2.68, 2.74, 2.74, 2.84, 2.84, 2.9, 2.93, 3.04, 3.15, 3.16, 3.22, 3.23, 3.23]}, "next_atom_beyond_those_A": 4.38, "Voronoi_volume_A3": 16.5, "from_the_nearest_W_site_A": 0.0, "Bader_charge_e": 1.28}, "emptiest_W_site_before_it_was_emptied": {"height_A": 3.51, "neighbours_A": {"W": [2.71, 2.71, 2.73, 2.73, 2.76, 2.76, 2.76, 2.76]}, "next_atom_beyond_those_A": 3.13, "Voronoi_volume_A3": 16.0}, "nearest_atom_to_that_site_now_A": 2.65, "Ti_to_that_A": 5.5, "over_the_lowest_form_eV": {"r²SCAN": 2.17}}, {"form": "H", "Ti": {"height_A": 1.61, "neighbours_A": {"W": [2.67, 2.67, 2.74, 2.75, 2.83, 2.85, 2.93, 2.94, 3.04, 3.15, 3.17, 3.22, 3.24, 3.25]}, "next_atom_beyond_those_A": 4.34, "Voronoi_volume_A3": 16.6, "from_the_nearest_W_site_A": 0.03, "Bader_charge_e": 1.28}, "emptiest_W_site_before_it_was_emptied": {"height_A": 1.63, "neighbours_A": {"W": [2.66, 2.66, 2.73, 2.73, 2.83, 2.83, 2.91, 2.91, 3.05, 3.17, 3.17, 3.24, 3.24, 3.25]}, "next_atom_beyond_those_A": 4.34, "Voronoi_volume_A3": 16.5}, "nearest_atom_to_that_site_now_A": 2.57, "Ti_to_that_A": 4.53, "over_the_lowest_form_eV": {"r²SCAN": 2.31}}, {"form": "I", "Ti": {"height_A": 1.6, "neighbours_A": {"W": [2.69, 2.7, 2.75, 2.75, 2.88, 2.91, 2.95, 2.99, 3.14, 3.18, 3.24, 3.28, 3.29]}, "next_atom_beyond_those_A": 4.31, "Voronoi_volume_A3": 18.9, "from_the_nearest_W_site_A": 0.08, "Bader_charge_e": 1.28}, "emptiest_W_site_before_it_was_emptied": {"height_A": 0.0, "neighbours_A": {"W": [2.91, 2.91, 2.91, 2.91, 2.99, 2.99, 2.99, 2.99, 3.17, 3.17, 3.21, 3.3, 3.3, 3.56, 3.56]}, "next_atom_beyond_those_A": 4.51, "Voronoi_volume_A3": 19.6}, "nearest_atom_to_that_site_now_A": 2.84, "Ti_to_that_A": 2.84, "over_the_lowest_form_eV": {"r²SCAN": 2.36}}], "lowest_form_over_the_lowest_state_of_Ti_here_eV": {"r²SCAN": 1.65, "PBEsol": 1.63, "RPBE": 1.54}, "main_hops": [{"hop": 1, "between_forms": ["E", "C"], "atoms_that_move_A": [["Ti", 2.51], ["W", 2.05]], "Ti_at_the_top": {"height_A": 1.33, "neighbours_A": {"W": [2.55, 2.57, 2.77, 2.77, 2.8, 2.83, 2.85, 2.86]}, "next_atom_beyond_those_A": 3.19, "Voronoi_volume_A3": 17.9, "Bader_charge_e": 1.14}, "top_over_its_two_ends_eV": {"r²SCAN": [0.76, 1.54]}, "top_over_the_lowest_form_eV": {"r²SCAN": 1.76}}, {"hop": 2, "between_forms": ["A", "D"], "atoms_that_move_A": [["W", 2.66], ["W", 2.0]], "W_at_the_top": {"height_A": 1.34, "neighbours_A": {"Ti": [2.58], "W": [2.6, 2.74, 2.75, 2.84, 2.84, 3.06, 3.08, 3.23]}, "next_atom_beyond_those_A": 3.53, "Voronoi_volume_A3": 19.7, "Bader_charge_e": -0.16}, "top_over_its_two_ends_eV": {"r²SCAN": [1.9, 0.93]}, "top_over_the_lowest_form_eV": {"r²SCAN": 1.9}}, {"hop": 3, "between_forms": ["I", "F"], "atoms_that_move_A": [["Ti", 2.86]], "Ti_at_the_top": {"height_A": 0.95, "neighbours_A": {"W": [2.67, 2.68, 2.77, 2.83, 2.85, 2.87, 3.15]}, "next_atom_beyond_those_A": 3.34, "Voronoi_volume_A3": 22.3, "Bader_charge_e": 1.22}, "top_over_its_two_ends_eV": {"r²SCAN": [0.91, 1.28]}, "top_over_the_lowest_form_eV": {"r²SCAN": 3.27}}, {"hop": 4, "between_forms": ["H", "G"], "atoms_that_move_A": [["W", 2.66]], "W_at_the_top": {"height_A": 2.67, "neighbours_A": {"W": [2.59, 2.61, 2.73, 2.78, 2.8, 3.02, 3.03, 3.28, 3.29, 3.33]}, "next_atom_beyond_those_A": 3.71, "Voronoi_volume_A3": 20.0, "Bader_charge_e": 0.1}, "top_over_its_two_ends_eV": {"r²SCAN": [1.64, 1.78]}, "top_over_the_lowest_form_eV": {"r²SCAN": 3.95}}], "lowest_route_along_[001]": {"hops_in_a_repeat": 15, "repeat_A": {"[001]": 3.17, "[1-50]": 0.0}, "highest_hop": 2, "migration_barrier_eV": {"r²SCAN": 1.9, "PBEsol": 1.75, "RPBE": 1.75}}, "lowest_route_along_[1-50]": {"hops_in_a_repeat": 15, "repeat_A": {"[001]": 1.58, "[1-50]": 8.08}, "highest_hop": 4, "migration_barrier_eV": {"r²SCAN": 3.95, "PBEsol": 3.63, "RPBE": 3.51}}}, {"defect": "Ti as an interstitial, or on a site beside an interstitial W atom", "searched": {"PET-MAD": {"starts": 180, "forms": 47, "paths": 594}, "r²SCAN": {"forms": 22, "paths": 9, "further_tops_looked_at": 16}}, "forms": [{"form": "A", "Ti": {"height_A": 0.01, "neighbours_A": {"W": [2.46, 2.65, 2.75, 2.75, 2.91, 2.92, 3.17, 3.18, 3.19]}, "next_atom_beyond_those_A": 3.4, "Voronoi_volume_A3": 18.3, "from_the_nearest_W_site_A": 0.5, "Bader_charge_e": 1.18}, "W_atom_farthest_off_a_site": {"height_A": 0.0, "neighbours_A": {"Ti": [2.46], "W": [2.49, 2.5, 2.52, 2.76, 2.76, 2.78, 2.78]}, "next_atom_beyond_those_A": 3.44, "Voronoi_volume_A3": 15.2, "from_the_nearest_W_site_A": 2.02}, "Ti_to_that_A": 2.46, "host_atoms_well_off_their_sites": 1, "over_the_lowest_form_eV": {"r²SCAN": 0.0}}, {"form": "B", "Ti": {"height_A": 1.62, "neighbours_A": {"W": [2.72, 2.72, 2.77, 2.78, 2.93, 2.93, 3.04, 3.19, 3.19, 3.21, 3.21, 3.29, 3.31, 3.33, 3.39]}, "next_atom_beyond_those_A": 4.35, "Voronoi_volume_A3": 18.2, "from_the_nearest_W_site_A": 0.12, "Bader_charge_e": 1.31}, "W_atom_farthest_off_a_site": {"height_A": 0.02, "neighbours_A": {"W": [2.49, 2.5, 2.52, 2.52, 2.75, 2.75, 2.78, 2.78]}, "next_atom_beyond_those_A": 3.39, "Voronoi_volume_A3": 15.3, "from_the_nearest_W_site_A": 2.04}, "Ti_to_that_A": 3.39, "host_atoms_well_off_their_sites": 1, "over_the_lowest_form_eV": {"r²SCAN": 0.03}}, {"form": "C", "Ti": {"height_A": 0.23, "neighbours_A": {"W": [2.59, 2.75, 2.86, 2.93, 2.95, 3.03, 3.06, 3.1, 3.14, 3.26, 3.29]}, "next_atom_beyond_those_A": 3.41, "Voronoi_volume_A3": 19.3, "from_the_nearest_W_site_A": 0.28, "Bader_charge_e": 1.28}, "W_atom_farthest_off_a_site": {"height_A": 0.2, "neighbours_A": {"W": [2.48, 2.49, 2.55, 2.59, 2.61, 2.7, 2.74, 3.16], "Ti": [2.59]}, "next_atom_beyond_those_A": 3.68, "Voronoi_volume_A3": 14.7, "from_the_nearest_W_site_A": 2.11}, "Ti_to_that_A": 2.59, "host_atoms_well_off_their_sites": 1, "over_the_lowest_form_eV": {"r²SCAN": 0.1}}, {"form": "D", "Ti": {"height_A": 0.0, "neighbours_A": {"W": [2.47, 2.47, 2.5, 2.5, 2.79, 2.79, 2.79, 2.79]}, "next_atom_beyond_those_A": 3.38, "Voronoi_volume_A3": 15.2, "from_the_nearest_W_site_A": 1.99, "Bader_charge_e": 0.88}, "over_the_lowest_form_eV": {"r²SCAN": 0.19}}, {"form": "E", "Ti": {"height_A": 1.71, "neighbours_A": {"W": [2.71, 2.72, 2.73, 2.77, 2.78, 2.8, 2.82, 3.06, 3.08, 3.08, 3.19, 3.2, 3.22, 3.4]}, "next_atom_beyond_those_A": 4.37, "Voronoi_volume_A3": 16.7, "from_the_nearest_W_site_A": 0.09, "Bader_charge_e": 1.26}, "W_atom_farthest_off_a_site": {"height_A": 0.02, "neighbours_A": {"W": [2.49, 2.5, 2.51, 2.51, 2.76, 2.77, 2.79, 2.79]}, "next_atom_beyond_those_A": 3.41, "Voronoi_volume_A3": 15.4, "from_the_nearest_W_site_A": 2.01}, "Ti_to_that_A": 4.8, "host_atoms_well_off_their_sites": 1, "over_the_lowest_form_eV": {"r²SCAN": 0.3}}, {"form": "F", "Ti": {"height_A": 0.13, "neighbours_A": {"W": [2.59, 2.87, 2.92, 2.96, 2.96, 3.06, 3.16, 3.2, 3.24, 3.31, 3.38]}, "next_atom_beyond_those_A": 3.52, "Voronoi_volume_A3": 21.5, "from_the_nearest_W_site_A": 0.23, "Bader_charge_e": 1.26}, "W_atom_farthest_off_a_site": {"height_A": 0.21, "neighbours_A": {"W": [2.49, 2.56, 2.58, 2.59, 2.64, 2.68, 2.79, 3.04, 3.2], "Ti": [2.59]}, "next_atom_beyond_those_A": 3.63, "Voronoi_volume_A3": 14.8, "from_the_nearest_W_site_A": 2.11}, "Ti_to_that_A": 2.59, "host_atoms_well_off_their_sites": 2, "over_the_lowest_form_eV": {"r²SCAN": 4.49}}], "lowest_form_over_the_lowest_state_of_Ti_here_eV": {"r²SCAN": 2.05, "PBEsol": 1.95, "RPBE": 1.92}, "main_hops": [{"hop": 1, "between_forms": ["A", "D"], "atoms_that_move_A": [["Ti", 1.65], ["W", 1.55]], "Ti_at_the_top": {"height_A": 0.16, "neighbours_A": {"W": [2.33, 2.39, 2.52, 2.68, 2.91, 2.94]}, "next_atom_beyond_those_A": 3.07, "Voronoi_volume_A3": 16.7, "Bader_charge_e": 0.94}, "top_over_its_two_ends_eV": {"r²SCAN": [0.87, 0.68]}, "top_over_the_lowest_form_eV": {"r²SCAN": 0.87}}, {"hop": 2, "between_forms": ["A", "A"], "atoms_that_move_A": [["W", 2.72], ["W", 2.72], ["Ti", 1.0]], "Ti_at_the_top": {"height_A": 0.18, "neighbours_A": {"W": [2.68, 2.68, 2.75, 2.76, 2.99, 3.0, 3.02, 3.04, 3.05, 3.18, 3.18]}, "next_atom_beyond_those_A": 3.35, "Voronoi_volume_A3": 18.0, "Bader_charge_e": 1.3}, "top_over_its_two_ends_eV": {"r²SCAN": [1.93, 1.93]}, "top_over_the_lowest_form_eV": {"r²SCAN": 1.93}}, {"hop": 3, "between_forms": ["F", "E"], "atoms_that_move_A": [["Ti", 2.89], ["W", 2.29], ["W", 0.92]], "Ti_at_the_top": {"height_A": 0.5, "neighbours_A": {"W": [2.67, 2.77, 2.79, 2.8, 3.01, 3.02, 3.17, 3.36]}, "next_atom_beyond_those_A": 3.4, "Voronoi_volume_A3": 22.2, "Bader_charge_e": 1.23}, "top_over_its_two_ends_eV": {"r²SCAN": [0.16, 4.35]}, "top_over_the_lowest_form_eV": {"r²SCAN": 4.65}}, {"hop": 4, "between_forms": ["F", "C"], "atoms_that_move_A": [["W", 3.0], ["W", 2.21]], "W_at_the_top": {"height_A": 0.04, "neighbours_A": {"W": [2.53, 2.85, 2.91, 3.0, 3.08, 3.11, 3.11, 3.32], "Ti": [2.86]}, "next_atom_beyond_those_A": 3.39, "Voronoi_volume_A3": 20.8, "Bader_charge_e": -0.02}, "top_over_its_two_ends_eV": {"r²SCAN": [0.18, 4.57]}, "top_over_the_lowest_form_eV": {"r²SCAN": 4.67}}], "lowest_route_along_[001]": {"hops_in_a_repeat": 3, "repeat_A": {"[001]": 3.17, "[1-50]": 0.0}, "highest_hop": 2, "migration_barrier_eV": {"r²SCAN": 1.93, "PBEsol": 1.88, "RPBE": 1.78}}, "lowest_route_along_[1-50]": {"hops_in_a_repeat": 10, "repeat_A": {"[001]": 1.58, "[1-50]": 8.08}, "highest_hop": 4, "migration_barrier_eV": {"r²SCAN": 4.67, "PBEsol": 4.72, "RPBE": 4.36}}}], "result": {"in the perfect crystal": {"carried_in_r²SCAN_by": "Ti in place of W, with one W vacancy", "activation_energy_eV": {"r²SCAN": 5.57, "PBEsol": 5.29, "RPBE": 4.98}}, "along [001]": {"carried_in_r²SCAN_by": "Ti in place of W, with one W vacancy", "activation_energy_eV": {"r²SCAN": 3.55, "PBEsol": 3.38, "RPBE": 3.29}}, "along [1-50]": {"carried_in_r²SCAN_by": "Ti in place of W, with one W vacancy", "activation_energy_eV": {"r²SCAN": 5.6, "PBEsol": 5.25, "RPBE": 5.05}}, "segregation_energy_eV_negative_if_bound": {"r²SCAN": -0.23, "PBEsol": -0.14, "RPBE": -0.22}, "easiest_top_over_the_lowest_state_in_the_perfect_crystal_eV": {"r²SCAN": 3.32, "PBEsol": 3.24, "RPBE": 3.07}, "easiest_direction_less_the_perfect_crystal_eV": {"r²SCAN": -2.03, "PBEsol": -1.91, "RPBE": -1.69}, "agreement": "The methods agree on the sign. In r²SCAN, PBEsol and RPBE the activation energy is lower along the boundary. They span 0.34 eV, or 17% of the largest.", "with_the_segregation_energy_counted": {"about": "That difference plus the segregation energy is the change in the activation energy of the flux of Ti, while it's dilute and in equilibrium with the perfect crystal. A strongly bound one soon fills its sites, and then gains less.", "easiest_direction_less_the_perfect_crystal_eV": {"r²SCAN": -2.25, "PBEsol": -2.04, "RPBE": -1.91}, "agreement": "The methods agree on the sign. In r²SCAN, PBEsol and RPBE that flux has a lower activation energy along the boundary. They span 0.34 eV, or 15% of the largest."}, "log10_rates": {"about": "The common logarithm of (kT/h) exp(−E/kT), per second, with that activation energy as E. The prefactor is assumed, and entropies and correlation are left out, so it may be off by a few powers of ten.", "at_100_C": {"easiest direction": {"r²SCAN": -35.1, "PBEsol": -32.8, "RPBE": -31.5, "spread": 3.6}, "perfect crystal": {"r²SCAN": -62.3, "PBEsol": -58.6, "RPBE": -54.4, "spread": 7.9}}, "at_400_C": {"easiest direction": {"r²SCAN": -13.4, "PBEsol": -12.2, "RPBE": -11.5, "spread": 1.9}, "perfect crystal": {"r²SCAN": -28.6, "PBEsol": -26.5, "RPBE": -24.1, "spread": 4.5}}}}, "structures": {"of": "Ti in place of W, with one W vacancy, at the boundary, relaxed in r²SCAN", "cell_A": [[4.7535, 8.0794, 0.0], [-4.7535, 8.0794, 0.0], [0.0, 0.0, 26.6364]], "boundary_at_z_A": 13.32, "symbols": "W W W W W W W W W W W W W W W W W W W W W W W W W W W W W W W W W W W W W W W W W W W W W W W W W W W W W W W W W W W W W W W W W W W W W W W W W W W W W W W W W W W W W W W W W W W W W W W W W W W W W W W W W W W W W W W W W W W W W W W W W W W W Ti", "lowest_form_A": [[2.38, 2.79, 0.0], [-0.79, 6.0, 0.0], [0.79, 7.83, 1.28], [0.79, 4.61, 1.63], [0.79, 4.61, 25.01], [0.79, 7.83, 25.35], [0.79, 10.87, 0.0], [-2.38, 14.08, 0.0], [-0.79, 15.91, 1.28], [-0.79, 12.69, 1.63], [-0.79, 12.69, 25.01], [-0.79, 15.91, 25.35], [3.96, 10.87, 0.0], [0.79, 14.08, 0.0], [2.38, 15.91, 1.28], [2.38, 12.69, 1.63], [2.38, 12.69, 25.01], [2.38, 15.91, 25.35], [0.79, 1.62, 2.27], [-0.79, 6.5, 3.01], [2.38, 3.42, 3.53], [2.37, 0.32, 4.23], [0.79, 5.26, 4.82], [0.79, 2.17, 5.42], [-0.79, 7.13, 6.07], [-0.79, 4.03, 6.7], [2.37, 0.92, 7.31], [0.79, 5.88, 7.96], [0.79, 2.78, 8.56], [-0.8, 7.73, 9.14], [-0.79, 4.64, 9.85], [2.35, 1.53, 10.38], [0.79, 6.44, 11.11], [0.79, 3.42, 11.72], [-0.79, 5.32, 13.32], [2.38, 2.1, 13.36], [0.79, 3.49, 14.94], [0.79, 6.48, 15.54], [2.34, 1.58, 16.26], [-0.81, 4.7, 16.78], [-0.81, 7.76, 17.49], [0.79, 2.82, 18.07], [0.79, 5.92, 18.68], [2.37, 0.95, 19.33], [-0.79, 4.06, 19.94], [-0.79, 7.16, 20.56], [0.79, 2.2, 21.21], [0.79, 5.28, 21.82], [2.38, 0.34, 22.4], [2.38, 3.43, 23.11], [-0.79, 6.51, 23.62], [0.79, 1.62, 24.37], [-0.79, 9.7, 2.27], [-2.38, 14.58, 3.01], [0.79, 11.49, 3.52], [0.79, 8.4, 4.23], [-0.79, 13.34, 4.82], [-0.8, 10.25, 5.43], [-2.38, 15.21, 6.07], [-2.38, 12.1, 6.69], [0.79, 9.0, 7.3], [-0.79, 13.96, 7.96], [-0.8, 10.86, 8.56], [-2.37, 15.81, 9.14], [-2.38, 12.72, 9.85], [0.79, 9.62, 10.34], [-0.78, 14.5, 11.13], [-0.8, 11.51, 11.7], [-0.82, 8.32, 12.05], [-2.38, 13.4, 13.32], [0.79, 10.13, 13.32], [-0.79, 8.35, 14.6], [-0.79, 11.55, 14.94], [-0.74, 14.59, 15.47], [0.79, 9.67, 16.31], [-2.36, 12.78, 16.78], [-2.36, 15.84, 17.49], [-0.8, 10.91, 18.08], [-0.78, 14.0, 18.68], [0.79, 9.02, 19.33], [-2.38, 12.14, 19.94], [-2.38, 15.24, 20.56], [-0.79, 10.28, 21.21], [-0.79, 13.36, 21.82], [0.79, 8.42, 22.4], [0.79, 11.5, 23.11], [-2.38, 14.59, 23.62], [-0.79, 9.7, 24.37], [2.38, 9.7, 2.27], [0.79, 14.58, 3.02], [3.96, 11.49, 3.53], [3.96, 8.4, 4.23], [2.38, 13.34, 4.82], [2.38, 10.25, 5.43], [0.79, 15.21, 6.09], [0.79, 12.1, 6.69], [3.96, 8.99, 7.31], [2.37, 13.96, 7.95], [2.38, 10.86, 8.56], [0.79, 15.81, 9.24], [0.79, 12.72, 9.85], [3.99, 9.61, 10.38], [2.36, 14.51, 11.13], [2.38, 11.51, 11.7], [2.4, 8.32, 12.05], [0.79, 13.25, 13.35], [3.95, 10.18, 13.36], [2.38, 8.35, 14.6], [2.38, 11.55, 14.94], [2.32, 14.59, 15.47], [4.0, 9.66, 16.26], [0.79, 12.78, 16.77], [0.79, 15.85, 17.42], [2.38, 10.91, 18.08], [2.37, 14.0, 18.68], [3.97, 9.03, 19.33], [0.79, 12.13, 19.95], [0.79, 15.24, 20.54], [2.38, 10.28, 21.21], [2.38, 13.36, 21.82], [3.96, 8.42, 22.4], [3.96, 11.51, 23.11], [0.79, 14.59, 23.62], [2.38, 9.7, 24.37], [0.79, 0.07, 12.52]], "top_of_the_easiest_route_A": [[2.38, 2.79, 0.0], [-0.79, 6.0, 0.0], [0.79, 7.83, 1.28], [0.79, 4.61, 1.63], [0.79, 4.61, 25.01], [0.79, 7.83, 25.35], [0.79, 10.87, 0.0], [-2.38, 14.08, 0.0], [-0.79, 15.91, 1.28], [-0.79, 12.69, 1.63], [-0.79, 12.69, 25.01], [-0.79, 15.91, 25.35], [3.96, 10.87, 0.0], [0.79, 14.08, 0.0], [2.38, 15.91, 1.28], [2.38, 12.69, 1.63], [2.38, 12.69, 25.01], [2.38, 15.91, 25.35], [0.8, 1.62, 2.26], [-0.79, 6.5, 3.01], [2.38, 3.41, 3.52], [2.38, 0.32, 4.22], [0.8, 5.26, 4.81], [0.8, 2.17, 5.41], [-0.78, 7.12, 6.06], [-0.78, 4.02, 6.68], [2.39, 0.91, 7.29], [0.81, 5.87, 7.94], [0.81, 2.78, 8.55], [-0.77, 7.72, 9.12], [-0.77, 4.63, 9.84], [2.39, 1.54, 10.35], [0.82, 6.42, 11.1], [0.81, 3.4, 11.72], [-0.77, 5.26, 13.3], [2.36, 2.04, 13.37], [0.78, 3.47, 14.95], [0.76, 6.45, 15.58], [2.33, 1.57, 16.27], [-0.82, 4.69, 16.82], [-0.82, 7.78, 17.52], [0.79, 2.85, 18.09], [0.78, 5.93, 18.7], [2.36, 0.96, 19.34], [-0.81, 4.07, 19.95], [-0.81, 7.16, 20.57], [0.78, 2.2, 21.21], [0.78, 5.29, 21.83], [2.37, 0.35, 22.41], [2.37, 3.43, 23.12], [-0.8, 6.52, 23.63], [0.79, 1.63, 24.37], [-0.79, 9.7, 2.26], [-2.37, 14.58, 3.01], [0.8, 11.49, 3.52], [0.8, 8.4, 4.23], [-0.78, 13.34, 4.81], [-0.78, 10.24, 5.42], [-2.36, 15.2, 6.07], [-2.36, 12.1, 6.68], [0.81, 8.99, 7.3], [-0.77, 13.95, 7.94], [-0.78, 10.86, 8.55], [-2.35, 15.8, 9.15], [-2.35, 12.72, 9.85], [0.82, 9.61, 10.34], [-0.76, 14.5, 11.12], [-0.78, 11.49, 11.7], [-0.77, 8.29, 12.04], [-2.39, 13.39, 13.3], [0.8, 10.1, 13.34], [-0.84, 8.31, 14.59], [-0.81, 11.61, 14.92], [0.41, 15.98, 14.66], [0.76, 9.67, 16.3], [-2.36, 12.8, 16.79], [-2.4, 15.88, 17.5], [-0.81, 10.92, 18.08], [-0.81, 14.02, 18.69], [0.77, 9.04, 19.34], [-2.39, 12.15, 19.96], [-2.39, 15.25, 20.58], [-0.81, 10.28, 21.22], [-0.8, 13.37, 21.82], [0.78, 8.43, 22.41], [0.79, 11.51, 23.12], [-2.38, 14.6, 23.63], [-0.8, 9.71, 24.37], [2.38, 9.7, 2.26], [0.8, 14.58, 3.01], [3.97, 11.49, 3.52], [3.97, 8.4, 4.22], [2.39, 13.34, 4.81], [2.39, 10.25, 5.42], [0.8, 15.21, 6.07], [0.81, 12.1, 6.68], [3.98, 8.99, 7.3], [2.39, 13.95, 7.94], [2.4, 10.85, 8.55], [0.81, 15.8, 9.17], [0.81, 12.71, 9.84], [3.98, 9.61, 10.36], [2.42, 14.49, 11.07], [2.4, 11.48, 11.71], [2.4, 8.29, 12.13], [0.84, 13.3, 13.21], [3.97, 10.12, 13.37], [2.44, 8.2, 14.69], [2.36, 11.54, 14.94], [2.37, 14.51, 15.54], [3.94, 9.71, 16.34], [0.74, 12.82, 16.78], [0.78, 15.86, 17.47], [2.35, 10.93, 18.09], [2.35, 14.0, 18.69], [3.95, 9.04, 19.35], [0.77, 12.15, 19.96], [0.78, 15.25, 20.57], [2.37, 10.28, 21.22], [2.37, 13.37, 21.83], [3.95, 8.43, 22.41], [3.96, 11.51, 23.11], [0.79, 14.6, 23.62], [2.37, 9.71, 24.37], [0.87, 0.19, 12.15]]}, "run_times": ["search for forms and paths on the learned potential PET-MAD, 25 runs (125 to 129 atoms): 1 to 1,640 s each on 8 vCPUs (AMD EPYC, AMD EPYC 9755, Intel Xeon).", "search for forms and paths on the learned potential PET-MAD, 2 runs (125 to 127 atoms): 2,010 to 3,770 s each on 16 vCPUs (Intel Xeon 6975P-C).", "force constants on the learned potential PET-MAD, from which DFT's optimiser starts, 19 runs (125 to 127 atoms): 30 to 273 s each on 8 vCPUs (AMD EPYC 9755, AMD EPYC 9845).", "r²SCAN relaxations of forms, paths and saddles in the DFT code, 26 runs (125 to 127 atoms): 11 to 199 s each on one H100.", "r²SCAN single point, with a search for lower electronic states, in the DFT code, 26 runs (125 to 128 atoms): 36 to 89 s each on one H100.", "PBEsol stresses of the perfect crystal, for its lattice, in the DFT code (1 atoms): 4 s on 16 vCPUs (AMD EPYC).", "PBEsol single point, with a search for lower electronic states, in the DFT code, 10 runs (125 to 127 atoms): 22 to 29 s each on one H100.", "RPBE stresses of the perfect crystal, for its lattice, in the DFT code (1 atoms): 5 s on 16 vCPUs (AMD EPYC).", "RPBE single point, with a search for lower electronic states, in the DFT code, 10 runs (125 to 127 atoms): 21 to 29 s each on one H100.", "PBEsol single point, with a search for lower electronic states, in the DFT code, 2 runs (126 to 128 atoms): 88 to 506 s each on 16 vCPUs (AMD EPYC, Intel Xeon).", "RPBE single point, with a search for lower electronic states, in the DFT code, 2 runs (126 to 128 atoms): 81 to 313 s each on 16 vCPUs (AMD EPYC).", "r²SCAN relaxations of forms, paths and saddles in the DFT code, 5 runs (127 to 128 atoms): 152 to 631 s each on 8 vCPUs (AMD EPYC).", "PBEsol single point, with a search for lower electronic states, in the DFT code, 4 runs (127 to 128 atoms): 13 to 20 s each on one H200.", "RPBE single point, with a search for lower electronic states, in the DFT code, 4 runs (127 to 128 atoms): 18 to 21 s each on one H200.", "r²SCAN single point, with a search for lower electronic states, in the DFT code, 7 runs (127 to 128 atoms): 248 to 293 s each on 16 vCPUs (AMD EPYC)."]}